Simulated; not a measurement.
{"formula": "VW", "space_group": "Pm-3m", "property": "plasma frequency and Fermi velocity", "method": {"name": "r²SCAN", "program": "The DFT code and BoltzTraP2 26.3.1", "known_error": "In our tests on 28 metals, its plasma frequencies missed the measured ones by 13% in the median and were mostly too high, most of all in the magnets Fe and FeSn, at 1.7 and 2.6 times the measured."}, "notes": ["BoltzTraP2 interpolated the bands from 240 irreducible k-points. The sums over the Fermi surface are at 300 K, without spin–orbit coupling. The plasma frequency is Drude's, unscreened. All electrons are taken to have one mean free path λ, which isn't calculated. Correlations that make electrons heavier are left out."], "values": {"plasma_frequency_eV": 7.79, "rms_fermi_velocity_1e5_m_per_s": 6.07, "resistivity_times_mean_free_path_1e-16_ohm_m2": 5.76}, "structure": {"cell": {"a": 3.066}, "sites": [["V", "1a", 0, 0, 0], ["W", "1b", 0.5, 0.5, 0.5]], "relaxed_in": "r²SCAN", "starting_structure": "a calculated one from the Open Quantum Materials Database"}, "ground_state": {"method": "r²SCAN", "program": "dft", "energy_above_hull_meV_per_atom": 3, "magnetic_order": "none"}, "notes_on_the_results": {"notes": ["On their own k-mesh, these sums have 0.91 states per eV and atom at the Fermi level."]}, "run_times": {"this_property": ["r²SCAN single point with band energies, 3 runs (2 atoms, 1,458 k-points): from 6 s (bands at 110 k-points) to 6 s (bands at 320 k-points) on 4 vCPUs (AMD EPYC), summing to 18 s.", "BoltzTraP2, band interpolation and Boltzmann transport, 2 runs (2 atoms, 3 bands): 8 s (110 irreducible k-points) and 8 s (240 irreducible k-points) on 4 vCPUs (AMD EPYC).", "Together these used 2.3 vCPU-minutes."]}}